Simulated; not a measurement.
{"formula": "Mn2Ga4O9", "space_group": "C2/c", "property": "Bader charges", "method": {"name": "r²SCAN+U (U = 1.7 eV on Mn), with Bader's analysis of the density", "program": "our DFT code", "known_error": "In our tests on over 100 crystals, our DFT code's and VASP's mean charges of an element differed by 0.01 e in the median, and by about 0.3 e at most, in perchlorates, where our DFT code's match a calculation with all the electrons."}, "notes": ["Sites are numbered by element in the order of the structure's list, and are given only where an element's atoms differ by 0.05 e or more.", "A Bader charge is not an oxidation state: in a salt it's usually smaller, and in an alloy it also counts how the atoms share the space.", "Our own script averages the atoms' charges, and gives any maximum of the density on a bond between two like atoms of a non-metal or metalloid to those atoms.", "The remaining notes are on the crystal's structure and ground state.", "In our tests on oxides, the gap in r²SCAN with a U missed measured ones by 0.5 eV on average, and was about as often too wide as too narrow.", "r²SCAN+U can choose the wrong magnetic order, or give one to a crystal that really has none."], "structure": {"cell": {"a": 8.853, "b": 4.926, "c": 13.604, "beta": 93.43}, "sites": [["Mn", "8f", 0.005, 0.0095, 0.1467], ["Ga", "8f", 0.1665, 0.4964, 0.5215], ["Ga", "8f", 0.1688, 0.4904, 0.8133], ["O", "4e", 0, 0.7082, 0.25], ["O", "8f", 0.0101, 0.3538, 0.4186], ["O", "8f", 0.1555, 0.1723, 0.2406], ["O", "8f", 0.1613, 0.188, 0.9177], ["O", "8f", 0.1948, 0.1528, 0.5835]], "relaxed_in": "r²SCAN+U (U = 1.7 eV on Mn)", "starting_structure": "a calculated one from the Alexandria database"}, "values": {"mean_charges_e": {"Mn": 1.84, "Ga": 2.0, "O": -1.3}, "charges_of_unlike_sites_e": {"O1": -1.28, "O2": -1.28, "O3": -1.29, "O4": -1.29, "O5": -1.34}, "mean_basin_volumes_Å3": {"Mn": 7.9, "Ga": 7.1, "O": 11.5}}, "ground_state": {"method": "r²SCAN+U", "program": "our DFT code", "energy_above_hull_meV_per_atom": 52, "magnetic_order": "antiferromagnetic"}, "notes_on_the_results": {"notes": ["The remaining notes are on the crystal's structure and ground state.", "The crystal's relaxation began in space group P-1 with 30 atoms in the primitive cell, and ended within 0.03 Å of the higher symmetry of space group C2/c."]}, "run_times": {"this_property": ["Our DFT code, r²SCAN+U single point with Bader charges (60 atoms, 80 k-points, spin-polarised): 6.8 min on 16 vCPUs (AMD EPYC)."]}}